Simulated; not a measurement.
{"formula": "ZnSb2O4", "space_group": "P4_2/mbc", "property": "band gap under pressure", "method": {"name": "r²SCAN, from cells of slightly less and more volume with the shape and atoms relaxed, at 0 K", "program": "dft", "known_error": "In our tests of r²SCAN on nine mostly stiff crystals without moments, the gap's dE/d ln V was on average 1.0 eV from the measured one and its dE/dP 7 meV per GPa, though a soft crystal's error per GPa can be many times that."}, "notes": ["The slopes leave out spin–orbit coupling, which can change them.", "The remaining notes are on the crystal's structure and ground state.", "The gap in r²SCAN is typically 20 to 30% too narrow, by our tests."], "caution": "The crystal's structure or ground state is in some doubt; see the notes after the results.", "values": {"gap_slope_with_pressure_meV_per_GPa": -56.8, "gap_slope_with_log_volume_eV": 2.98, "least_direct_gap_slope_with_log_volume_eV": 3.43, "hydrostatic_bulk_modulus_GPa": 52.5}, "structure": {"cell": {"a": 8.559, "c": 5.949}, "sites": [["Zn", "4d", 0, 0.5, 0.25], ["Sb", "8h", 0.1633, 0.1782, 0], ["O", "8g", 0.1806, 0.6806, 0.25], ["O", "8h", 0.138, 0.4043, 0]], "relaxed_in": "r²SCAN", "starting_structure": "a measured one from the Crystallography Open Database"}, "ground_state": {"method": "r²SCAN", "program": "dft", "energy_above_hull_meV_per_atom": 0, "band_gap_eV": 3.03, "band_gap_with_spin_orbit_eV": 3.02, "magnetic_order": "none"}, "notes_on_the_results": {"notes": ["With 2% less and more volume (steps of 0.02 in ln V), and the shape and atoms relaxed, the pressure changes by +1.11 and −0.99 GPa, which is a bulk modulus of 52.5 GPa. Each 1% of volume changes a by 0.42% and c by 0.17%.", "The r²SCAN gap changes by −62 meV when squeezed and by +57 meV when stretched, so dE/d ln V is 2.98 eV and dE/dP is −56.8 meV per GPa.", "The least direct gap changes by −70 meV when squeezed and by +67 meV when stretched, so its dE/d ln V is 3.43 eV and its dE/dP is −65.3 meV per GPa.", "The remaining notes are on the crystal's structure and ground state.", "Learned potentials relaxed some other structures of this formula and put them higher, and DFT didn't calculate them, so one may still be lower."]}, "run_times": {"this_property": ["r²SCAN relaxation in a fixed cell, 5 runs (28 atoms, 90 k-points): from 14 s (1 step) to 36 s (6 steps) on 16 vCPUs (AMD EPYC), summing to 2.2 min.", "r²SCAN single point with band energies, 3 runs (28 atoms, 24 k-points, bands at 33 k-points): 11 to 15 s each on 16 vCPUs (AMD EPYC), summing to 38 s.", "Together these used 46 vCPU-minutes."]}}